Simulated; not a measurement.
{"film": "amorphous In–Ga–Zn oxide (In:Ga:Zn = 3:2:1)", "defect": "two H in an oxygen vacancy", "method": "Plane-wave PAW DFT in VASP 6.6.1, with the potentials In_d, Ga_d_GW, Zn, O and H, at 450 eV, in a periodic amorphous cell of about 72 metal atoms, made self-consistent at the one k-point (¼, ¼, ¼). Each run begins with a rough one in PBEsol, which in a charged cell gives a BRMIX warning, as it starts from neutral atoms. Every run is a single point at a structure that r²SCAN relaxed in our DFT code, in a cell that a learned potential had quenched. A defect's structure is a minimum from a search about one site. It needn't be the lowest there, nor its charge the stable one. The cell has one defect for about 100 O, and a uniform background cancels any charge. Its O are matched to the perfect film's by the least movement, which also names any vacant site, and a distance from the defect is from the nearest of that site and its H. r²SCAN and LAK are meta-GGAs, and HSE06 is a screened hybrid. A shift is a core electron's binding energy, as XPS sees it, less its element's mean in the perfect cell. An initial-state shift has no hole, and is that of the depth of r²SCAN's 1s level, for the metals too. A shift with the hole comes from the cost in total energy of taking an electron from one atom's O 1s, In 3d, Ga 2p or Zn 2p shell and out of the cell, while the valence electrons relax, without spin, and the atoms and the other core electrons are held. That cost less the 1s level's depth is set against its mean over eight O, or two atoms of that metal, drawn at random from the perfect cell, and the difference is added to the initial-state shift. A defect's cell is aligned with the perfect one on the levels of the half of the atoms that lie furthest from the defect. The atoms described are any hydroxyl's O, the nearest metal to any H on metal and, where electrons are trapped, the nearby metal or pair of metals whose spheres gain most s electrons in r²SCAN. Beside an H, those must also match the metals that hold the electrons in our DFT code. If that leaves no O or no metal, the most changed one is added, which is that within 4 Å whose 1s level the defect moves most, up or down. In, Ga and Zn count as bonded to O within 2.65, 2.35 and 2.5 Å, and to H within 2.45, 2.2 and 2.25, and H to O within 1.3.", "film's_making": "The film is modelled by 8 cubic, periodic and stoichiometric cells of 174 atoms, with no surface and no hydrogen of their own. A learned potential cooled each from a melt, at 10 K/ps from 1,900 to 700 K, at no pressure. r²SCAN relaxed the cells to zero pressure, though a cube keeps a shear stress of about 1 GPa, and aged them: it put a vacancy (neutral, and +2) or a proton at each O, or a hydride beside each metal atom, relaxed, undid that and relaxed again, and kept any form that was over 0.04 eV lower with no O–O or metal–metal bond. A wider search can still find lower ones. A sputtered or ALD film isn't made so, and its structure may differ.", "known_errors": "An initial-state shift can have the wrong sign beside a defect: in our first 450 or so defects, r²SCAN's hole added 0.4 to 1.0 eV at a hydroxyl, and took 0.3 to 1.0 eV from a metal with trapped electrons, 0.2 ± 0.1 from a hydride's metal and 0.1 ± 0.2 from an O beside a vacancy. Beside a charged defect that was alone, with no free carriers, the shifts would be roughly 0.2 eV higher for each positive charge and lower for each negative one, which can be 100% of them, and that isn't added. The few drawn atoms leave the zero of the shifts with a hole unsure by about 0.04 eV, or 8% of a shift of 0.5 eV. In five defects' cells, a cutoff of 600 eV or four k-points moved r²SCAN's shifts by at most 0.01 eV, or 2% of their mean size. Between gases, such shifts were within about 5% of those of PySCF with all electrons, though each metal had only two or three gases. No larger cell was tried, and no second code has repeated a film.", "lab_check": "Against hydroxyls' measured O 1s shifts in eight crystalline hydroxides and oxyhydroxides, r²SCAN's were 14% (0.16 eV) off on average, mostly too small, which passes our bar of 25%. LAK's and HSE06's were 12% off. In amorphous InGaZnO₄, ZnGa₂O₄ and ZnAl₂O₄, seven separations of O 1s from a metal's line, less the same in that metal's own oxide, were 92% (0.23 eV) off in r²SCAN, which misses that bar, though the sources themselves scatter by 0.1 to 0.3 eV. The shifts of metal–metal bonds in GaSe and InSe had the right sign and were 33% too small, but are too few for a test. No shift at a vacancy or a hydride was checked.", "series": "XPS shifts: pairs of H in oxygen vacancies in amorphous In–Ga–Zn oxide (In:Ga:Zn = 3:2:1)", "cell": {"name": "cell 4, site 122", "atoms_with_no_defect": "In36 Ga24 Zn12 O102", "side_Å": 13.03, "film's_density_g/cm³": 6.15}, "charge": "0", "hydrogen_is": "two H on metals", "metals_about_the_vacant_site_in_the_perfect_film": "In3Ga", "atoms_within_4_Å_of_the_defect_or_described_below,_by_their_numbers_in_this_cell,_xyz_in_Å": "the vacant site: -0.70 -0.25 0.49; H 173: 0.00 0.00 0.00; H 174: -1.65 -0.64 1.18; In 19: -2.10 0.82 2.05; In 35: -0.92 0.88 -1.23; Ga 46: 1.22 -1.38 0.32; In 12: -2.44 -1.89 0.02; O 139: 0.09 -2.23 -0.92; O 131: 2.43 -0.02 0.01; O 88: -1.71 -3.09 1.51; O 149: 0.74 -1.68 2.06; O 147: 0.49 2.51 -0.64; O 145: -4.27 -0.85 0.46; O 80: -1.41 -0.04 3.85; O 171: -2.61 -0.35 -1.52; O 99: -2.64 1.82 0.15; In 14: 2.15 1.42 -1.38; O 135: 0.77 0.34 -2.82; O 91: -0.82 2.28 2.52; Ga 58: -4.14 0.77 -0.45; O 126: 1.54 0.80 2.95; Ga 59: -2.46 -1.38 4.46; O 158: -3.92 1.29 2.99; O 90: -4.10 -1.71 3.58; In 32: 0.00 -3.49 2.81; In 24: -5.21 -0.30 2.25; O 143: -1.25 2.12 -2.86; In 1: 0.26 3.55 1.42; In 0: 0.46 -1.81 -3.37; O 89: 2.92 -2.47 0.46; Ga 47: 1.79 -1.00 3.43; O 156: -2.89 -3.11 -1.63", "atoms": [{"line": "O 1s of atom 126", "is": "the most changed O within 4 Å", "neighbours_(and_how_many_O_each_metal_has)": "Ga at 1.82 Å (4 O), Ga at 1.88 Å (5 O), In at 2.10 Å (6 O)", "from_the_defect_Å": 3.42, "in_the_perfect_film": "Ga at 1.82 Å (4 O), Ga at 1.83 Å (4 O), In at 2.11 Å (6 O)", "moved_from_there_Å": 0.13, "initial-state_shift_in_r²SCAN_eV": -1.11, "of_which_the_change_from_the_perfect_film_eV": -0.52, "shift_with_the_hole_eV": {"r²SCAN": -0.87, "LAK": -0.91, "HSE06": -0.89}}, {"line": "In 3d of atom 35", "is": "the nearest metal to an H on metal", "neighbours": "O at 2.07, 2.12, 2.23, 2.39 and 2.39 Å; H at 1.77 Å; nearest metal In at 3.12 Å", "from_the_defect_Å": 1.77, "in_the_perfect_film": "O at 2.09, 2.12, 2.13, 2.16, 2.32 and 2.36 Å; nearest metal In at 3.12 Å", "moved_from_there_Å": 0.07, "initial-state_shift_in_r²SCAN_eV": -0.03, "of_which_the_change_from_the_perfect_film_eV": 0.02, "shift_with_the_hole_eV": {"r²SCAN": -0.19, "LAK": -0.2, "HSE06": -0.21}}, {"line": "In 3d of atom 19", "is": "the nearest metal to an H on metal", "neighbours": "O at 2.01, 2.10, 2.11 and 2.21 Å; H at 1.75 Å; nearest metal In at 3.16 Å", "from_the_defect_Å": 1.75, "in_the_perfect_film": "O at 2.04, 2.09, 2.19, 2.20, 2.22 and 2.31 Å; nearest metal Ga at 3.03 Å", "moved_from_there_Å": 0.18, "initial-state_shift_in_r²SCAN_eV": -0.6, "of_which_the_change_from_the_perfect_film_eV": 0.08, "shift_with_the_hole_eV": {"r²SCAN": -0.72, "LAK": -0.78, "HSE06": -0.74}}], "other_atoms_within_4_Å": {"columns": "the atom (and its neighbours), its distance from the defect in Å, its initial-state shift in r²SCAN, and the change in that from the perfect film, in eV", "rows": ["Ga 46 (4 O and 1 H, was 5 O) 1.87 -0.16 -0.14", "In 12 (4 O and 1 H, was 6 O) 1.88 -0.11 0.10", "O 139 (InGa2, was In2Ga2) 2.42 0.18 -0.15", "O 131 (In2Ga) 2.43 -0.47 -0.16", "O 88 (In2Ga) 2.48 -0.62 0.01", "O 149 (InGa2) 2.57 -0.41 -0.36", "O 147 (In4) 2.63 -0.23 -0.17", "O 145 (In2Ga, was In3Ga) 2.73 -0.25 -0.43", "O 80 (In2Ga) 2.75 -0.94 -0.31", "O 171 (In3Ga) 2.77 -0.06 0.01", "O 99 (In3Ga) 2.84 0.17 0.12", "In 14 (5 O) 2.92 -0.25 -0.13", "O 135 (In3Ga) 2.95 0.14 -0.22", "O 91 (In3) 3.25 -1.19 -0.03", "Ga 58 (5 O) 3.29 -0.16 -0.21", "Ga 59 (4 O) 3.46 -0.61 -0.08", "O 158 (In3Zn) 3.49 -0.44 0.02", "O 90 (InGaZn2) 3.59 -0.12 0.02", "In 32 (6 O) 3.68 -0.21 -0.02", "In 24 (6 O) 3.73 -0.26 -0.09", "O 143 (In3) 3.77 -0.38 -0.09", "In 1 (5 O) 3.83 -0.37 -0.13", "In 0 (6 O) 3.85 -0.06 -0.06", "O 89 (In2Ga2) 3.85 0.26 0.14", "Ga 47 (5 O, was 4 O) 3.93 -0.40 -0.22", "O 156 (In2Ga) 3.94 -0.14 -0.04"]}, "initial-state_shifts_in_r²SCAN_of_the_cell's_101_O": {"mean_change_from_the_perfect_film_of_the_17_within_4_Å_eV": -0.13, "greatest_eV": {"here": 0.96, "at_the_same_sites_in_the_perfect_film": 0.91}, "number_over_+0.8_eV": {"here": 1, "at_the_same_sites_in_the_perfect_film": 1}}, "mean_seconds_for_one_hole_on_16_vCPUs,_with_the_last_two_starting_from_r²SCAN's_orbitals": {"the start in PBEsol": 232, "r²SCAN": 391, "LAK": 475, "HSE06": 2720}, "run_times": ["r²SCAN ground state, with core levels and field gradients, in VASP, 2 runs (174 to 175 atoms): 417 to 548 s each on 16 vCPUs (AMD EPYC).", "single points with a core hole in r²SCAN, then LAK, then HSE06, in VASP, 3 runs (175 atoms): 2,997 to 5,215 s each on 16 vCPUs (AMD EPYC).", "LAK ground state, with core levels and field gradients, in VASP (175 atoms): 597 s on 16 vCPUs (AMD EPYC).", "HSE06 ground state, with core levels and field gradients, in VASP (175 atoms): 2,428 s on 16 vCPUs (Intel Xeon)."]}